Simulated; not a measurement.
{"formula": "BaMoO4", "space_group": "I4_1/a", "property": "the band gap in LAK, TASK, mTASK or HLE17, semilocal stand-ins for a hybrid", "method": {"name": "a meta-GGA made for gaps, starting from the crystal as relaxed in r²SCAN", "program": "VASP 6.6.1", "settings": {"functional": "mTASK"}, "run_in": "mTASK", "in_general": "Each meta-GGA is self-consistent on the ground state's structure and magnetic order, without spin–orbit coupling. In our tests against measured gaps, mean errors for s–p semiconductors and wide-gap insulators were: TASK +0.1 and −0.5 eV, mTASK +0.4 and +0.5, LAK −0.2 and −2.4, HLE17 −0.3 and −1.7, and r²SCAN −0.6 and −2.5. All were low for oxides with empty d shells, and TASK averaged −0.7 in oxides and fluorides. VASP gives the levels, and our own scripts find the band edges. Any check in GPAW calls Libxc through a wrapper of our own for LAK and HLE17, and makes some of its PAW files afresh."}, "values": {"band_gap_in_mTASK_in_eV": 5.23, "excess_of_the_least_direct_gap_over_the_band_gap_in_mTASK_in_eV": 0}, "structure": {"origin_choice": 2, "cell": {"a": 5.615, "c": 12.761}, "sites": [["Ba", "4a", 0, 0.25, 0.125], ["Mo", "4b", 0, 0.25, 0.625], ["O", "16f", 0.1209, 0.0177, 0.7025]], "relaxed_in": "r²SCAN", "starting_structure": "a measured one from the Crystallography Open Database"}, "notes_on_the_results": {"notes": ["Band gap in mTASK, by VASP, on the structure that r²SCAN gave: 5.23 eV, direct, at Γ.", "Band gap in r²SCAN itself, by our DFT code in the ground state: 4.51 eV, direct, at Γ."]}, "run_times": {"this_calculation": ["VASP, mTASK ground state and band-edge search (12 atoms, 4×4×4 k-mesh): 2.5 min on 16 vCPUs (AMD EPYC)."]}}